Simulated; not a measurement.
{"formula": "SrCuAs", "space_group": "P6_3/mmc", "property": "point defect", "of": {"defect": "La on Sr's site"}, "method": {"name": "r²SCAN supercell at one k-point, searched from several starting structures in PBEsol, corrected for its size, and set against HSE06's band edges", "program": "VASP 6.6.1, with our DFT code for the band edges and the permittivity, and pydefect 0.10.1 for the correction", "known_error": "Twenty donors' levels were 0.15 eV from measured ones on average, but the seven deeper than 0.1 eV were 0.4 off and the worst 1.4; formation energies were 0.5 eV off for Schottky and Frenkel pairs, nearly all in halides, and a like calculation of neutral oxygen vacancies was 0.8 eV off."}, "notes": ["Charges from +1 to −1 were calculated, in a supercell of 48 atoms whose images lie 11.2 Å apart. There, at one mean-value k-point, away from Γ, VASP relaxed eleven defect structures with PBEsol, and then, with r²SCAN, the best at each charge that the defect held. A relaxation stops, often at its first step in the second functional, once it is predicted to gain under 4 meV more in the first or 8 meV in the second, and that gain is counted. One that runs out of steps may have up to 50 meV left. The size correction (after Kumagai and Oba) uses a static permittivity of 16.5 to 19.2 by axis.", "Only the nearest neighbours are listed, so longer bonds may be left out."], "caution": "Some of these results are doubtful; see the notes after them.", "structure": {"cell": {"a": 4.248, "c": 8.566}, "sites": [["Sr", "2a", 0, 0, 0], ["Cu", "2c", "1/3", "2/3", 0.25], ["As", "2d", "1/3", "2/3", 0.75]], "relaxed_in": "r²SCAN", "starting_structure": "a calculated one from the Materials Project"}, "values": {"host_band_gap_eV": 0.54, "stable_charges": [1, 0], "transition_levels": [{"charges": "+1/0", "above_valence_band_eV": null, "below_conduction_band_eV": null}], "formation_energy_with_fermi_level_at_valence_band_top_eV": {"+1": 0.53, "0": null}, "formation_energy_with_fermi_level_in_mid_gap_eV": 0.8, "growth_for_these_energies": {"favours_the_defect": "most", "chemical_potentials_from_elements_at_0_K_eV": {"La": -2.0, "Sr": -1.16}, "in_equilibrium_with": ["elemental Cu", "solid LaAs from the Materials Project"]}, "unpaired_electrons": {"+1": 0, "0": 1}}, "ground_state": {"method": "r²SCAN", "program": "our DFT code", "energy_above_hull_meV_per_atom": 0, "magnetic_order": "none"}, "notes_on_the_results": {"notes": ["Aligned by the mean electrostatic potential, HSE06's valence-band top lies 0.31 eV below r²SCAN's, and its conduction-band bottom 0.13 eV above r²SCAN's, whose gap is 0.10 eV with the supercell's settings. Unless it is said below, a deep level stays put while those edges move, so its depth changes by that edge's shift.", "At a charge of 0 the electron has a wide orbital made of the band's own states, so that electron's energy is counted from the conduction-band bottom, and moves with it from r²SCAN to HSE06.", "At a charge of +1, it has 6 As at 3.19 Å, 6 Cu at 3.22 Å and 8 Sr at 4.28 Å, where Sr had 6 Cu at 3.26 Å, 6 As at 3.26 Å and 8 Sr at 4.25 to 4.28 Å. At a charge of 0, with one unpaired electron and 30% of the atoms' spin on one La, it has 6 Cu at 3.22 to 3.24 Å, 6 As at 3.23 Å and 8 Sr at 4.24 to 4.29 Å, where Sr had 6 Cu at 3.26 Å, 6 As at 3.26 Å and 8 Sr at 4.25 to 4.28 Å.", "Where La has a partly filled d or f shell, its levels are less sure, since r²SCAN misplaces such a shell. At a charge of −1 the extra electrons spread widely from each of the search's usual starting structures that settled in PBEsol, whose conduction band lies too low. So four distorted starting structures were relaxed again at a k-point where that band lies 0.17 eV higher. None gave a settled structure with those electrons localised in the gap. A DX centre isn't ruled out.", "At a charge of 0 the electron settles on La, whose empty 4f levels r²SCAN puts too low, so that charge's energy and levels aren't settled.", "These numbers aren't settled, and are only for information. With the Fermi level at the valence-band top, the formation energy came out at 0.96 eV at a charge of 0. Counted from the valence-band top, the runs put the level (+1/0) at 0.43 eV.", "With the Fermi level at the valence-band top, the formation energy is 1.59 eV at a charge of −1. By these runs that charge is never stable, and in a larger cell the defect may not keep it.", "The remaining notes are on the crystal's structure and ground state.", "In r²SCAN, a gap as narrow as this crystal's is often half the real one, or less."]}, "run_times": {"this_property": ["Our DFT code, r²SCAN single point (6 atoms, 81 k-points): 6 s on 4 vCPUs (AMD EPYC).", "Our DFT code, HSE06 single point with band energies, 2 runs (6 atoms, 196 k-points): 44 s (bands at 3 k-points) and 57 s (bands at 1 k-point) on 16 vCPUs (AMD EPYC).", "Our DFT code, r²SCAN single point with band energies (6 atoms, 196 k-points, bands at 4 k-points): 8 s on 4 vCPUs (AMD EPYC).", "Our DFT code, r²SCAN DFPT Γ-point phonons, permittivity and Born charges with their ground state (6 atoms, 405 k-points, further k-points of its own for the field's response): 66 s on 16 vCPUs (AMD EPYC).", "pydefect, finite-size charge corrections, 12 runs: 2 to 3 s each on 4 vCPUs, summing to 26 s.", "Its runs, timed or not, include those on the perfect crystal, and any on an element, but not those behind its hull of competing phases."]}}